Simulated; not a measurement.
{"formula": "Zn2Ga5", "space_group": "C2/c", "property": "plasma frequency and Fermi velocity", "method": {"name": "r²SCAN", "program": "The DFT code and BoltzTraP2 26.3.1", "known_error": "In our tests on 28 metals, its plasma frequencies missed the measured ones by 13% in the median and were mostly too high, most of all in the magnets Fe and FeSn, at 1.7 and 2.6 times the measured."}, "notes": ["BoltzTraP2 interpolated the bands from 15700 irreducible k-points. The sums over the Fermi surface are at 300 K, without spin–orbit coupling. The plasma frequency is Drude's, unscreened. All electrons are taken to have one mean free path λ, which isn't calculated. Correlations that make electrons heavier are left out."], "caution": "Some of these results are doubtful; see the notes after them.", "structure": {"cell": {"a": 12.753, "b": 3.334, "c": 11.841, "beta": 107.47}, "sites": [["Zn", "8f", 0.07, 0.119, 0.1077], ["Ga", "4e", 0, 0.6146, 0.25], ["Ga", "8f", 0.1401, 0.3617, 0.4667], ["Ga", "8f", 0.2158, 0.1435, 0.8232]], "relaxed_in": "r²SCAN", "starting_structure": "a calculated one from the Alexandria database"}, "values": {"plasma_frequency_eV": 8.99, "rms_fermi_velocity_1e5_m_per_s": 13.0, "resistivity_times_mean_free_path_1e-16_ohm_m2": 8.41, "lowest_plasma_frequency_eV": 7.66, "highest_plasma_frequency_eV": 9.78, "resistivity_times_mean_free_path_along_best_axis_1e-16_ohm_m2": 7.16, "resistivity_times_mean_free_path_along_worst_axis_1e-16_ohm_m2": 10.9}, "ground_state": {"method": "r²SCAN", "program": "dft", "energy_above_hull_meV_per_atom": 95, "magnetic_order": "none"}, "notes_on_the_results": {"notes": ["The plasma frequency is 9.78 eV along b, 9.39 at 4° from [101] and 7.66 along [10−1], with a root mean square of 8.99. On their own k-mesh, these sums have 0.31 states per eV and atom at the Fermi level.", "The resistivity times λ is 7.16 × 10⁻¹⁶ Ω m² along b, 8.01 at 6° from [101] and 10.9 at 2° from [10−1], with a harmonic mean of 8.41.", "These figures aren't quite converged: between the two densest k-meshes that were used, the lowest, the middle and the highest plasma frequency differ by 0.31, 0.33 and 0.22 eV, and their root mean square by 3%.", "The remaining notes are on the crystal's structure and ground state.", "Started from a learned potential's guess instead, DFT relaxes the crystal into another form, with space group C2/c and 17.90 Å³ per atom, which is 33 meV per atom lower, and which the energy above the hull doesn't count.", "Another structure of this formula, one built by analogy with a form of Mg₂Ga₅, in space group I4/mmm, lies 14 meV per atom below the crystal."]}, "run_times": {"this_property": ["r²SCAN single point with band energies, 21 runs (14 atoms, 225 k-points): from 15 s (bands at 111 k-points) to 1.8 min (bands at 1,745 k-points) on 16 vCPUs (AMD EPYC), summing to 20 min.", "BoltzTraP2, band interpolation and Boltzmann transport, 4 runs (14 atoms, 10 bands): from 22 s (659 irreducible k-points) to 35 s (1,777 irreducible k-points) on 4 vCPUs (AMD EPYC), summing to 1.8 min.", "BoltzTraP2, band interpolation and Boltzmann transport, 2 runs (14 atoms, 10 bands): 1.9 min (5,250 irreducible k-points) and 13 min (15,700 irreducible k-points) on 32 vCPUs.", "Together these used 14 vCPU-hours."]}}